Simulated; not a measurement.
{"material": "amorphous As₂₈Se₅₇Te₁₅", "family": "infrared chalcogenide glasses", "design": {"base": "Se", "second": "Te", "second_percent": 15, "third": "As", "third_percent": 28, "fourth": null, "fourth_percent": 0}, "nominal_atomic_percent": {"As": 28.0, "Se": 57.0, "Te": 15.0}, "method": "One cell of this glass, which learned potentials quenched from the melt and DFT then relaxed. One cell's values scatter about the glass's. The melts were cooled under a load, which was chosen to bring six trial glasses near their measured densities. So fast a quench leaves more disorder than a real glass has, and the composition may really crystallise or unmix. VASP then calculated the cells in r²SCAN+rVV10 at one k-point, without spin. A cell counts as relaxed if no force is over 0.15 eV/Å. A learned potential proposes how the ions follow a strain or a field, and directions in which it slides are pinned. That can leave one cell's modulus a fifth too high. The moduli are Voigt's averages, an upper bound. Neighbours are counted within 0.4 Å of the sum of their covalent radii but not across four-membered rings, and their means are over the atoms. The mean bond length averages each kind of bond's median. The formation energy is from the elements' crystals and molecules, whose runs had their own cutoff and k-meshes, with no correction. The electrons' responses are plain r²SCAN's. The spectrum is of independent electrons on a finer mesh, with the empty bands raised by HSE06's shift. Tauc's line is fitted where α is 100,000 to 400,000 per cm. The index is at 1550 nm, from that spectrum alone. The index leaves out the defects' absorption, below the Tauc gap or under 0.25 eV in r²SCAN. A nearly gapless cell's index can be a fifth from the others'.", "check_against_measurements": {"summary": "Against measurements on chalcogenide films and glasses, this method's mean error, and its root-mean-square error in a change, were: density 3% low and 4% (32 cases, and 1 with no value); Young's modulus 14% low and 20% (32 cases); index 7% high and 11% (18 cases); dielectric constant κ 4% high and 24% (8 cases, and 2 with no value); Tauc gap 22% low and 29% (27 cases). Over amorphous materials of all sorts, they were 1% high and 2% for 50 bond lengths, and 1% high and 13% for 53 coordination numbers. Between like materials the Tauc gap did no better than predicting no change. There were too few cases to judge dielectric constant κ. No formation energy or thermal conductivity was compared.", "properties": {"density": {"bar": "met", "least_change_taken_as_resolved": "10%"}, "Young's modulus": {"bar": "missed, with an error in a change of 20%, against a bar of 13% and 44% for predicting no change", "least_change_taken_as_resolved": "22%"}, "refractive index": {"bar": "missed, with an error in a change of 11%, against a bar of 3.5% and 22% for predicting no change", "least_change_taken_as_resolved": "13%"}, "mean bond length": {"bar": "missed, with an error in a change of 2.7% among films, against a bar of 2% and 22% for predicting no change", "least_change_taken_as_resolved": "4%"}, "mean coordination number": {"bar": "missed, with an error in a change of 13% (15% among films), against a bar of 10% and 69% for predicting no change", "least_change_taken_as_resolved": "17%"}}, "failed": {"Tauc gap, between like materials": "an error in a change of 29%, against a bar of 9% and 24% for predicting no change"}}, "atoms_in_the_cell": {"As": 28, "Se": 57, "Te": 15}, "density_g_per_cm3": 4.694, "youngs_modulus_gpa": 20.099, "mean_coordination": 2.32, "mean_bond_length_angstrom": 2.474, "formation_energy_ev_per_atom": 0.004, "refractive_index": 3.14, "tauc_gap_ev": 1.296, "bulk_modulus_gpa": 14.957, "shear_modulus_gpa": 7.875, "hse06_gap_between_levels_at_gamma_ev": 0.594, "failures": ["It gave no response to a field. Its ε∞ was very uneven or far too large, as a level in the gap can make it, and is left out."], "structure_from_the_learned_potential": {"cubic_cell_side_angstrom": 14.481, "positions_angstrom": {"As": [[1.104, 0.957, 6.699], [4.247, 2.124, 5.016], [5.21, 9.746, 12.73], [4.617, 13.55, 6.614], [12.213, 7.979, 1.683], [6.614, 1.162, 12.139], [7.439, 11.91, 8.23], [9.28, 5.466, 11.869], [0.838, 9.934, 12.765], [12.713, 12.0, 11.091], [12.208, 1.777, 11.453], [1.616, 6.023, 14.226], [1.308, 1.322, 10.161], [10.235, 6.739, 6.437], [8.713, 10.299, 13.083], [7.868, 2.221, 4.523], [7.248, 1.554, 1.145], [13.738, 3.716, 8.806], [2.868, 11.788, 0.956], [2.618, 7.465, 11.036], [11.247, 7.633, 9.418], [0.409, 8.424, 3.85], [13.534, 12.392, 14.385], [5.195, 9.426, 2.257], [2.12, 2.674, 14.198], [8.741, 8.712, 1.912], [7.071, 5.35, 9.203], [5.63, 11.57, 9.897]], "Se": [[4.241, 13.65, 0.207], [4.029, 10.857, 8.205], [3.357, 1.823, 7.22], [0.559, 6.755, 12.103], [12.363, 0.576, 9.38], [9.994, 7.748, 11.499], [14.286, 12.242, 7.743], [13.671, 6.506, 2.966], [9.509, 3.585, 5.56], [9.454, 1.233, 0.061], [6.693, 14.138, 7.808], [0.282, 4.098, 0.394], [0.925, 12.362, 12.798], [1.09, 1.506, 4.366], [7.047, 8.739, 13.916], [7.651, 2.894, 9.07], [3.237, 0.854, 11.555], [2.113, 9.837, 10.719], [10.461, 5.513, 8.554], [1.476, 3.702, 9.765], [3.334, 2.53, 1.868], [9.067, 5.694, 14.28], [9.117, 13.437, 5.459], [6.328, 9.388, 10.623], [10.056, 8.851, 7.602], [9.874, 10.508, 0.726], [7.571, 3.573, 2.454], [14.462, 1.188, 12.173], [5.202, 11.226, 6.192], [3.89, 11.275, 3.114], [7.274, 9.855, 3.467], [4.207, 7.864, 3.81], [6.22, 3.149, 5.987], [5.014, 14.383, 4.393], [6.093, 2.735, 13.874], [1.379, 13.086, 6.196], [4.68, 5.149, 9.03], [1.259, 12.937, 2.383], [13.651, 5.985, 7.969], [12.262, 1.362, 5.737], [14.445, 14.357, 1.031], [13.007, 9.788, 12.055], [13.913, 9.734, 2.038], [13.394, 8.937, 5.704], [3.277, 4.563, 13.262], [7.927, 6.393, 5.855], [8.564, 2.223, 11.124], [1.383, 6.842, 7.917], [9.219, 12.622, 3.292], [7.517, 12.423, 13.0], [11.737, 13.181, 13.003], [6.9, 5.655, 11.554], [5.082, 1.934, 10.438], [3.988, 7.697, 13.086], [12.475, 4.084, 10.841], [10.605, 8.367, 3.453], [10.691, 11.032, 10.155]], "Te": [[5.743, 5.915, 2.919], [11.48, 13.58, 2.47], [9.081, 13.025, 10.011], [6.783, 8.164, 7.325], [10.652, 1.861, 7.678], [6.44, 12.558, 0.864], [3.131, 4.871, 2.758], [11.437, 4.847, 0.242], [12.619, 11.766, 4.251], [0.692, 3.932, 5.028], [12.363, 3.78, 4.712], [11.528, 12.779, 6.565], [11.064, 2.451, 1.661], [4.417, 6.785, 7.021], [0.517, 9.478, 7.655]]}}, "structure_relaxed_by_dft": {"cubic_cell_side_angstrom": 14.441, "positions_angstrom": {"As": [[1.112, 0.84, 6.678], [4.302, 2.155, 5.132], [4.976, 9.627, 12.518], [4.629, 13.428, 6.408], [12.113, 7.977, 1.459], [6.753, 1.207, 12.319], [7.459, 11.914, 8.158], [9.356, 5.476, 11.778], [0.863, 9.946, 12.642], [12.626, 12.002, 11.035], [12.25, 1.673, 11.506], [1.589, 5.963, 14.072], [1.462, 1.389, 10.271], [10.102, 6.905, 6.429], [8.524, 10.183, 12.953], [7.938, 2.252, 4.644], [7.296, 1.69, 1.382], [13.818, 3.55, 8.739], [3.005, 11.815, 0.841], [2.444, 7.283, 10.882], [11.285, 7.69, 9.383], [0.336, 8.547, 3.676], [13.614, 12.418, 14.258], [5.065, 9.228, 2.366], [2.024, 2.554, 14.208], [8.606, 8.616, 1.822], [7.074, 5.172, 9.045], [5.648, 11.569, 9.836]], "Se": [[4.305, 13.781, 0.216], [4.032, 10.957, 8.103], [3.35, 1.668, 7.306], [0.369, 6.736, 12.055], [12.503, 0.435, 9.466], [10.284, 7.733, 11.581], [14.297, 12.125, 7.669], [13.68, 6.6, 2.702], [9.652, 3.575, 5.723], [9.463, 1.295, 0.193], [6.581, 14.11, 7.754], [0.28, 4.096, 0.579], [0.974, 12.393, 12.576], [1.214, 1.557, 4.367], [6.767, 8.851, 13.964], [7.82, 2.742, 9.198], [3.334, 0.967, 11.75], [2.111, 9.698, 10.578], [10.296, 5.644, 8.513], [1.536, 3.769, 9.819], [3.381, 2.579, 1.94], [9.085, 5.68, 14.174], [8.957, 13.338, 5.391], [6.297, 9.341, 10.5], [9.93, 8.975, 7.685], [9.767, 10.389, 0.629], [7.625, 3.731, 2.683], [0.111, 1.281, 12.29], [5.263, 11.11, 6.08], [3.995, 11.32, 2.986], [7.177, 9.757, 3.446], [3.994, 7.95, 4.126], [6.321, 3.07, 6.214], [5.096, 0.039, 4.255], [6.098, 2.774, 14.04], [1.315, 12.961, 6.01], [4.667, 4.917, 9.147], [1.344, 12.845, 2.321], [13.533, 5.87, 8.072], [12.207, 0.726, 5.834], [0.012, 14.337, 1.066], [12.981, 9.777, 12.012], [13.713, 9.86, 1.921], [13.292, 8.804, 5.607], [3.095, 4.346, 13.046], [7.836, 6.597, 5.67], [8.675, 2.384, 11.355], [1.292, 6.733, 8.13], [9.1, 12.552, 3.186], [7.577, 12.436, 12.8], [11.724, 13.182, 12.991], [7.008, 5.768, 11.341], [5.244, 1.887, 10.538], [4.024, 7.466, 12.879], [12.396, 3.912, 10.673], [10.499, 8.086, 3.259], [10.502, 11.11, 10.258]], "Te": [[5.347, 5.849, 3.482], [11.351, 13.537, 2.405], [9.238, 13.254, 9.591], [6.624, 8.065, 7.399], [10.939, 1.913, 7.7], [6.635, 12.927, 0.687], [2.837, 4.911, 2.663], [11.503, 4.909, 0.122], [12.482, 11.618, 4.051], [0.575, 3.913, 5.086], [12.292, 3.785, 4.623], [11.345, 12.723, 6.416], [11.129, 2.591, 1.662], [4.215, 6.726, 7.31], [0.415, 9.466, 7.557]]}}, "run_times": ["melt and quench on a learned NEP in LAMMPS, and an anneal on PET-MAD-S 1.6, 6 runs (100 atoms): 1,005 to 1,396 s each on 4 vCPUs (AMD EPYC).", "r²SCAN+rVV10 relaxation in VASP, 6 runs (100 atoms): 525 to 1,674 s each on 16 vCPUs (AMD EPYC, Intel Xeon).", "r²SCAN response to a field in VASP, with no result, 2 runs: 107 to 159 s each on 16 vCPUs (AMD EPYC).", "r²SCAN+rVV10 elastic constants in VASP, 6 runs (100 atoms): 925 to 1,337 s each on 16 vCPUs (AMD EPYC).", "HSE06 levels in VASP, 4 runs (100 atoms): 219 to 444 s each on 16 vCPUs (AMD EPYC).", "r²SCAN optical spectrum in VASP, 4 runs (100 atoms): 406 to 1,677 s each on 16 vCPUs (AMD EPYC, Intel Xeon).", "r²SCAN response to a field in VASP, 2 runs (100 atoms): 2,557 to 4,727 s each on 16 vCPUs (AMD EPYC).", "r²SCAN+rVV10 force constants in VASP, 2 runs (100 atoms): 481 to 749 s each on 16 vCPUs (AMD EPYC, Intel Xeon)."]}